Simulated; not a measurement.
{"formula": "Sr6Pd3Ag", "space_group": "P2_1/m", "property": "orbital make-up of the electronic states", "method": {"name": "r²SCAN, with Löwdin's projections of the states", "program": "our DFT code", "known_error": "In our tests on 61 crystals, our DFT code and VASP agreed within 0.05 eV on a centre and 1 point on a share nine times in ten, but another choice of orbitals often changes a share by 10 to 60% of itself, and typically moves a centre by 0.1 eV, or by 0.3 for an early metal's d and 0.7 for a metal's p."}, "notes": ["Our DFT code projects the states on free atoms' orbitals, made orthogonal by Löwdin's method, and our own script averages over energy, so counts and shares are approximate.", "A shell's centre is the mean energy of the middle 80% of its filled states, over all its element's atoms, and its marks are the means around their 10% and 90% points. Its count includes its share of the bonds, so a formally empty shell has one too.", "Energies are from the Fermi level, and states are counted down to −12 eV. A shell may have gaps between its marks, so its centre is a mean and needn't be a level. Weight in a distant band can pull a mark far out, and the centre too.", "Densities of states are of both spins, and are converged to about 5%, except beside narrow peaks and in dips. Those at the Fermi level are averaged over about 0.1 eV, so beside a steep edge they take in its tail.", "The rest of the states lies in shells that aren't named, such as most elements' outer s, or in no orbital, as between the atoms. Most metals' empty p shells aren't projected on, so their neighbours' counts and shares take in part of that weight.", "The empty d shell of Sr is projected on for the shares, and not for the counts.", "The d shell of Sr is wide enough to take in part of the neighbours' states, so its weight at the Fermi level can be too high."], "structure": {"cell": {"a": 11.168, "b": 4.327, "c": 15.267, "beta": 110.06}, "sites": [["Sr", "2e", 0.016, 0.25, 0.1142], ["Sr", "2e", 0.2438, 0.25, 0.8147], ["Sr", "2e", 0.3339, 0.25, 0.5933], ["Sr", "2e", 0.3493, 0.25, 0.3306], ["Sr", "2e", 0.6361, 0.25, 0.9198], ["Sr", "2e", 0.9382, 0.25, 0.5914], ["Pd", "2e", 0.1718, 0.25, 0.9867], ["Pd", "2e", 0.5869, 0.25, 0.5234], ["Pd", "2e", 0.8387, 0.25, 0.3505], ["Ag", "2e", 0.5737, 0.25, 0.2328]], "relaxed_in": "r²SCAN", "starting_structure": "a calculated one from the Alexandria database"}, "values": {"filled_shells": {"Pd 4d": {"electrons_per_atom": 9.7, "centre_eV": -2.73, "lower_mark_eV": -3.2, "upper_mark_eV": -2.1}, "Ag 4d": {"electrons_per_atom": 9.9, "centre_eV": -5.0, "lower_mark_eV": -5.1, "upper_mark_eV": -4.9}}, "states_at_the_fermi_level_per_eV_per_atom": 0.47, "mean_states_per_eV_per_atom_in_ranges_from_the_fermi_level": {"−1.5 to 0 eV": 0.43, "−0.3 to 0 eV": 0.46, "0 to 0.3 eV": 0.45, "0 to 1.5 eV": 0.78}, "shares_at_the_fermi_level_percent": {"Sr 4d": 61, "Pd 4d": 4, "the rest": 34}, "states_at_the_fermi_level_per_eV_per_atom_of_its_element": {"Sr 4d": 0.48, "Pd 4d": 0.066, "Ag 4d": 0.02}}, "ground_state": {"method": "r²SCAN", "program": "our DFT code", "energy_above_hull_meV_per_atom": 56, "magnetic_order": "none"}, "notes_on_the_results": {"notes": ["Within 1.5 eV of the Fermi level the density of states, per eV and atom and averaged over about 0.1 eV, is highest (1.16) at the upper end of that range. Within 1.5 eV of the Fermi level it is lowest (0.33) at −1.20 eV."]}, "run_times": {"this_property": ["Our DFT code, r²SCAN single point with density of states, 2 runs (20 atoms, 96 k-points, 525-point k-mesh for the density of states): 2.6 to 3.4 min each on 16 vCPUs (Intel Xeon).", "Of these, the runs added for the analysis of the shells (methods run: r²SCAN) used 42 vCPU-minutes.", "Of these, the runs added for the analysis of the Fermi level (methods run: r²SCAN) used 55 vCPU-minutes.", "A calculation may also rest on runs that weren't added for it."]}}